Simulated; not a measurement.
{"formula": "Ge4SeS3", "space_group": "P-1", "property": "Seebeck coefficient against doping and temperature", "of": {"carriers": "electrons"}, "method": {"name": "Boltzmann equation at a constant relaxation time, on r²SCAN's bands with spin–orbit coupling and without rVV10", "program": "The DFT code and BoltzTraP2 26.3.1", "known_error": "In our only tests with gaps over 1 eV in r²SCAN, on three oxides and TiCoSb, whose gaps reach 2.2 eV, it fell short of all 14 measured coefficients, typically by a third. Our checks add no k-points between the lines that a note describes, so a value can occasionally be off by several times what they show, above all where many bands cross near an edge, as in a supercell."}, "notes": ["Each mass is that of one parabolic band with as many electrons and the same conductivity or Seebeck coefficient.", "The values without an axis are for grains of all orientations side by side. In so low a symmetry the axes are the conductivity's principal ones, which are found anew at each doping and temperature.", "While one sign of carrier conducts, the coefficient depends on how the relaxation time changes with energy, and not on its length. The second set of values has scattering in proportion to the density of states, which in doped crystals missed measurements by more, nearly always falling short, and sometimes had the wrong sign.", "The highest power factor is sought among the dopings of 10¹⁷ to 10²¹ per cm³ that give the coefficient the carriers' own sign, and leave the Fermi level within 0.5 eV of the gap.", "Doping only moves the Fermi level in the static crystal's bands, which is crude at 10²¹ per cm³. Phonon drag and polarons are left out, and whether the crystal can be so doped or so heated isn't calculated.", "The remaining notes are on the crystal's structure and ground state.", "The gap in r²SCAN+rVV10 is typically 20 to 30% too narrow, by our tests."], "structure": {"cell": {"a": 5.772, "b": 5.772, "c": 11.264, "alpha": 101.97, "beta": 101.65, "gamma": 101.43}, "sites": [["Ge", "2i", 0.114, 0.2517, 0.117], ["Ge", "2i", 0.2436, 0.624, 0.6295], ["Ge", "2i", 0.2426, 0.8628, 0.3712], ["Ge", "2i", 0.3783, 0.2492, 0.8776], ["Se", "2i", 0.2989, 0.2984, 0.3498], ["S", "2i", 0.194, 0.2135, 0.6569], ["S", "2i", 0.2077, 0.6945, 0.1495], ["S", "2i", 0.2967, 0.8087, 0.8512]], "relaxed_in": "r²SCAN+rVV10", "starting_structure": "an ordered model of a disordered alloy, made by putting other elements into a structure from the Materials Project or the Crystallography Open Database and relaxing it with the learned potential PET-OMat"}, "values": {"net_doping_per_cm3": [1e+18, 1e+19, 1e+20, 1e+21], "seebeck_coefficient_microvolt_per_K": {"300 K": [-525, -335, -180, -51], "600 K": [-652, -454, -264, -95], "900 K": [-700, -506, -311, -128]}, "seebeck_coefficient_with_scattering_by_density_of_states_microvolt_per_K": {"300 K": [-399, -207, -73, -35], "600 K": [-544, -348, -175, -63], "900 K": [-619, -426, -238, -86]}, "seebeck_coefficient_by_axis_microvolt_per_K": {"best conducting": {"300 K": [-496, -307, -161, -51], "600 K": [-636, -439, -252, -94], "900 K": [-692, -498, -303, -124]}, "second": {"300 K": [-602, -404, -208, -52], "600 K": [-674, -476, -278, -97], "900 K": [-712, -517, -320, -132]}, "third": {"300 K": [-575, -381, -205, -52], "600 K": [-671, -473, -277, -95], "900 K": [-708, -516, -319, -132]}}, "conductivity_over_relaxation_time_1e18_per_ohm_m_s": {"300 K": [0.079, 0.78, 7.1, 59], "600 K": [0.067, 0.67, 6.5, 56], "900 K": [0.061, 0.6, 5.9, 53]}, "conductivity_over_relaxation_time_by_axis_1e18_per_ohm_m_s": {"best conducting": {"300 K": [0.17, 1.6, 13, 93], "600 K": [0.12, 1.2, 11, 89], "900 K": [0.1, 0.99, 9.6, 83]}, "second": {"300 K": [0.042, 0.44, 5.3, 52], "600 K": [0.051, 0.51, 5.2, 49], "900 K": [0.05, 0.5, 5.0, 46]}, "third": {"300 K": [0.03, 0.3, 3.4, 33], "600 K": [0.033, 0.33, 3.3, 31], "900 K": [0.032, 0.32, 3.2, 29]}}, "undoped_seebeck_coefficient_microvolt_per_K": {"600 K": -552, "900 K": -372}, "undoped_seebeck_coefficient_with_scattering_by_density_of_states_microvolt_per_K": {"600 K": -468, "900 K": -306}, "undoped_seebeck_coefficient_by_axis_microvolt_per_K": {"best conducting": {"600 K": -594, "900 K": -420}, "second": {"600 K": -611, "900 K": -445}, "third": {"600 K": -347, "900 K": -155}}, "undoped_conductivity_over_relaxation_time_1e18_per_ohm_m_s": {"600 K": 5.1e-05, "900 K": 0.0061}, "undoped_conductivity_over_relaxation_time_by_axis_1e18_per_ohm_m_s": {"best conducting": {"600 K": 8.7e-05, "900 K": 0.0096}, "second": {"600 K": 3.8e-05, "900 K": 0.0048}, "third": {"600 K": 2.8e-05, "900 K": 0.0038}}, "undoped_carriers_of_each_sign_per_cm3": {"600 K": 550000000000000.0, "900 K": 7e+16}, "fermi_level_above_the_conduction_band_bottom_eV": {"300 K": [-0.08, -0.02, 0.06, 0.21], "600 K": [-0.24, -0.12, 0.01, 0.2], "900 K": [-0.42, -0.24, -0.06, 0.18]}, "conductivity_mass_in_electron_masses": {"300 K": [0.35, 0.36, 0.39, 0.47], "600 K": [0.42, 0.42, 0.43, 0.5], "900 K": [0.47, 0.47, 0.48, 0.54]}, "seebeck_mass_in_electron_masses": {"300 K": [1.3, 1.3, 1.7, 1.7], "600 K": [1.7, 1.7, 1.8, 1.7], "900 K": [1.7, 1.7, 1.7, 1.6]}, "highest_power_factor_over_relaxation_time_1e10_W_per_m_K2_s": {"300 K": 27, "600 K": 61, "900 K": 91}, "doping_at_that_power_factor_per_cm3": {"300 K": 2e+20, "600 K": 4e+20, "900 K": 6e+20}, "seebeck_coefficient_at_that_power_factor_microvolt_per_K": {"300 K": -128, "600 K": -156, "900 K": -165}, "gap_of_these_bands_eV": 1.26}, "ground_state": {"method": "r²SCAN+rVV10", "program": "dft", "energy_above_hull_meV_per_atom": 27, "magnetic_order": "none"}, "notes_on_the_results": {"notes": ["The bands have a gap of 1.26 eV, against a gap of 1.27 eV without spin–orbit coupling.", "Within 0.3 eV of their bottom, the conduction bands have minima at Γ (one valley), at a point near k = (0.35, 0.33, −0.47) (2 valleys, 0.05 eV higher), at a point near k = (0.38, −0.38, 0.5) (2 valleys, 0.07 eV higher) and at a point near k = (0.38, −0.38, 0.5) (2 valleys, 0.10 eV higher). Here k is in the reciprocal axes of the conventional cell. Valleys with a barrier of under 15 meV between them count as one. Where two bands cross, the interpolation can make the crossing look like a valley.", "The sums count the calculated bands' states within 1.2 eV of the band edges, with BoltzTraP2's limit on the Fermi function's argument (fd._FD_XMAX) set to 60. For the second set, our script finds the mean squared velocity at each energy in bins of 0.005 meV, on up to eight randomly shifted k-meshes.", "BoltzTraP2 interpolated the bands from 1,924 k-points that symmetry leaves distinct, and misses further points near the edges by about 4 meV. The crystal's lattice planes lie up to 10.7 Å apart, so each k-point near a band edge was put on a line of 12 across the zone, at right angles to those planes. As a check, the sums were repeated with lines of half as many, and with a Fourier series that is smoother from one line to the next, each time with other random shifts. That changes the given tables of Seebeck coefficients and conductivities by 2% or less, with a coefficient's size taken as at least 86 μV/K and at most 500.", "The undoped values hang on the gap, and the coefficient above all on the assumption that electrons and holes have the same relaxation time. At 600 and 900 K they hold only for a perfect crystal, since a real one's defects can outnumber so few carriers. At 300 K so few carriers cross the gap that they aren't given."]}, "run_times": {"this_property": ["r²SCAN single point, 2 runs (16 atoms): 17 s (32 k-points) and 72 s (120 k-points) on 4 vCPUs (Intel Xeon).", "r²SCAN single point with band energies (16 atoms, 32 k-points, bands at 139 k-points): 3 s on one H100 GPU.", "r²SCAN single point with band energies, 2 runs (16 atoms, 32 k-points): 23 s (bands at 15 k-points) and 28 s (bands at 52 k-points) on 4 vCPUs (Intel Xeon 6975P-C).", "r²SCAN+SOC single point with band energies, 12 runs (16 atoms, 32 k-points): from 51 s (bands at 61 k-points) to 3.8 min (bands at 191 k-points) on 16 vCPUs, summing to 25 min.", "BoltzTraP2, band interpolation and Boltzmann transport, 3 runs (16 atoms, 13 bands): from 24 s (1,567 irreducible k-points) to 26 s (1,924 irreducible k-points) on 4 vCPUs (AMD EPYC), summing to 74 s.", "BoltzTraP2, band interpolation and search for valleys (16 atoms, 13 bands, 595 irreducible k-points): 6 s on 4 vCPUs (AMD EPYC).", "Together these used 7.0 vCPU-hours and 3 s of an H100."]}}